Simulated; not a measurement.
{"formula": "Tb2Cu(SO4)2(TeO3)2", "space_group": "P-1", "property": "orbital make-up of the electronic states", "method": {"name": "r²SCAN+U (U = 3 eV on Cu), with Löwdin's projections of the states", "program": "our DFT code", "known_error": "In our tests on eleven compounds of Cr to Ni, VASP's U, which acts on other orbitals than our DFT code's, gave the d states 1 to 9 points more of the valence edge, in one made the lowest empty state another band's, and moved the d states' centre up by up to 0.4 eV and the anion's p down by up to 0.6 in the five where those were compared, while another choice of orbitals often changes a share by 10 to 60% of itself."}, "notes": ["Our DFT code projects the states on free atoms' orbitals, made orthogonal by Löwdin's method, and our own script averages over energy, so counts and shares are approximate.", "A shell's centre is the mean energy of the middle 80% of its filled states, over all its element's atoms, and its marks are the means around their 10% and 90% points. Its count includes its share of the bonds, so a formally empty shell has one too.", "What a shell has below the lowest energy that is counted, as in the 2s bands of N, O and F, is left out, so its count can be short.", "Energies are from the valence-band top, and states are counted down to −12 eV, or −17 for Te 5s. A shell may have gaps between its marks, so its centre is a mean and needn't be a level. Weight in a distant band can pull a mark far out, and the centre too.", "The U lowers the filled states of the shell that it acts on and raises the empty ones, so these figures depend on its size.", "The shares of the highest filled and the lowest empty state are means over any states that are degenerate with them. Those within 0.3 eV can differ, since a flatter band nearby can outweigh that state.", "The rest of the states lies in shells that aren't named, such as most elements' outer s, or in no orbital, as between the atoms. Most metals' empty p shells aren't projected on, so their neighbours' counts and shares take in part of that weight.", "The d shell of Tb is wide enough to take in part of the neighbours' states, so its weight in the filled states can be too high.", "These states are calculated without spin–orbit coupling, which would split Te 5p.", "The remaining notes are on the crystal's structure and ground state.", "Tb is calculated as trivalent, with its 4f electrons held in the core, so their moment and levels are left out. Its PAW file is pslibrary's, regenerated with an added f projector that was set by agreement with VASP.", "Tb's filled 4f level can really lie above the anions' bands, and narrow the gap greatly.", "VASP's runs for spin–orbit coupling didn't start from the ground state's filling of the orbitals, and with a U they may have ended in others.", "In our tests on ten oxides and oxychlorides of divalent Cu, the gap in r²SCAN with a U missed measured ones by 0.4 eV on average, and was from 1.0 too narrow to 0.4 too wide.", "The ground state's values with spin–orbit coupling are our DFT code's without it, plus the changes that VASP finds in r²SCAN+U, since our DFT code can't add it with our PAW files that hold 4f electrons in the core.", "r²SCAN+U can choose the wrong magnetic order, or give one to a crystal that really has none."], "caution": "The crystal's structure or ground state is in some doubt; see the notes after the results.", "values": {"filled_shells": {"Tb 5d": {"electrons_per_atom": 1.1, "centre_eV": -3.59, "lower_mark_eV": -7.4, "upper_mark_eV": -1.2}, "Cu 3d": {"electrons_per_atom": 9.2, "centre_eV": -2.89, "lower_mark_eV": -5.2, "upper_mark_eV": -0.7}, "Te 5s": {"electrons_per_atom": 1.4, "centre_eV": -7.82, "lower_mark_eV": -9.7, "upper_mark_eV": -0.9}, "Te 5p": {"electrons_per_atom": 1.9, "centre_eV": -3.95, "lower_mark_eV": -5.7, "upper_mark_eV": -0.9}, "S 3p": {"electrons_per_atom": 1.2, "centre_eV": -6.53, "lower_mark_eV": -7.1, "upper_mark_eV": -4.4}, "O 2p": {"electrons_per_atom": 4.9, "centre_eV": -2.87, "lower_mark_eV": -6.7, "upper_mark_eV": -0.7}}, "shares_within_0.3_eV_of_the_valence_band_top_percent": {"O 2p": 69, "Cu 3d": 24, "Te 5p": 1, "Tb 5d": 1, "Te 5s": 1, "the rest": 3}, "shares_within_0.3_eV_of_the_conduction_band_bottom_percent": {"Cu 3d": 67, "O 2p": 25, "Te 5p": 2, "Tb 5d": 1, "the rest": 5}, "shares_of_the_highest_filled_state_percent": {"O 2p": 79, "Cu 3d": 17, "Te 5s": 1, "Tb 5d": 1, "the rest": 3}, "shares_of_the_lowest_empty_state_percent": {"Cu 3d": 67, "O 2p": 25, "Te 5p": 2, "the rest": 5}}, "structure": {"cell": {"a": 5.177, "b": 7.854, "c": 8.139, "alpha": 62.49, "beta": 74.06, "gamma": 85.32}, "sites": [["Tb", "2i", 0.0674, 0.2501, 0.5203], ["Cu", "1a", 0, 0, 0], ["Te", "2i", 0.4914, 0.7283, 0.153], ["S", "2i", 0.2551, 0.7464, 0.7513], ["O", "2i", 0.1392, 0.7461, 0.9364], ["O", "2i", 0.1456, 0.584, 0.7411], ["O", "2i", 0.177, 0.9206, 0.5934], ["O", "2i", 0.2521, 0.9275, 0.1568], ["O", "2i", 0.2548, 0.5599, 0.3883], ["O", "2i", 0.2723, 0.1869, 0.7565], ["O", "2i", 0.45, 0.2603, 0.2853]], "relaxed_in": "r²SCAN+U (U = 3 eV on Cu)", "starting_structure": "a measured one from the Crystallography Open Database"}, "ground_state": {"method": "r²SCAN+U", "program": "our DFT code", "energy_above_hull_meV_per_atom": 0, "magnetic_order_without_4f_moments": "antiferromagnetic"}, "notes_on_the_results": {"notes": ["The remaining notes are on the crystal's structure and ground state.", "The electrons with a U may settle in several states, and this is the lowest that a search found in this cell."]}, "run_times": {"this_property": ["Our DFT code, r²SCAN+U single point with density of states (42 atoms, 48 k-points, 384-point k-mesh for the density of states, spin-polarised): 4.2 min on 16 vCPUs (AMD EPYC)."]}}